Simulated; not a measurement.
{"formula": "(NO)(BrOF4)", "space_group": "Pnma", "property": "orbital make-up of the electronic states", "method": {"name": "r²SCAN+rVV10, with Löwdin's projections of the states", "program": "our DFT code", "known_error": "In our tests on 61 crystals, our DFT code and VASP agreed within 0.05 eV on a centre and 1 point on a share nine times in ten, but another choice of orbitals often changes a share by 10 to 60% of itself, and typically moves a centre by 0.1 eV, or by 0.3 for an early metal's d and 0.7 for a metal's p."}, "notes": ["Our DFT code projects the states on free atoms' orbitals, made orthogonal by Löwdin's method, and our own script averages over energy, so counts and shares are approximate.", "A shell's centre is the mean energy of the middle 80% of its filled states, over all its element's atoms, and its marks are the means around their 10% and 90% points. Its count includes its share of the bonds, so a formally empty shell has one too.", "What a shell has below the lowest energy that is counted, as in the 2s bands of N, O and F, is left out, so its count can be short.", "Energies are from the valence-band top, and states are counted down to −12 eV. A shell may have gaps between its marks, so its centre is a mean and needn't be a level. Weight in a distant band can pull a mark far out, and the centre too.", "The shares of the highest filled and the lowest empty state are means over any states that are degenerate with them. Those within 0.3 eV can differ, since a flatter band nearby can outweigh that state.", "The rest of the states lies in shells that aren't named, such as most elements' outer s, or in no orbital, as between the atoms.", "These states are calculated without spin–orbit coupling, which would split Br 4p.", "The remaining notes are on the crystal's structure and ground state.", "A real form can lie above another if it is made at high pressure or temperature. DFT can also misrank two forms, as r²SCAN puts rutile above anatase, and hcp Co above bcc.", "In a crystal of molecules, the gap in r²SCAN+rVV10 was typically 35 to 45% narrower than by G₀W₀ in our tests."], "values": {"filled_shells": {"N 2p": {"electrons_per_atom": 2.4, "centre_eV": -7.83, "lower_mark_eV": -8.5, "upper_mark_eV": -5.0}, "Br 4p": {"electrons_per_atom": 2.2, "centre_eV": -5.76, "lower_mark_eV": -6.7, "upper_mark_eV": -2.8}, "O 2p": {"electrons_per_atom": 4.1, "centre_eV": -4.6, "lower_mark_eV": -9.8, "upper_mark_eV": -0.3}, "F 2p": {"electrons_per_atom": 5.5, "centre_eV": -1.85, "lower_mark_eV": -4.6, "upper_mark_eV": -0.5}}, "shares_within_0.3_eV_of_the_valence_band_top_percent": {"F 2p": 65, "O 2p": 20, "Br 4p": 5, "N 2p": 1, "the rest": 9}, "shares_within_0.3_eV_of_the_conduction_band_bottom_percent": {"N 2p": 56, "O 2p": 35, "F 2p": 5, "Br 4p": 2, "the rest": 1}, "shares_of_the_highest_filled_state_percent": {"F 2p": 74, "O 2p": 10, "Br 4p": 7, "the rest": 9}, "shares_of_the_lowest_empty_state_percent": {"N 2p": 54, "O 2p": 37, "Br 4p": 4, "F 2p": 3, "the rest": 2}}, "structure": {"cell": {"a": 5.528, "b": 5.824, "c": 13.699}, "sites": [["N", "4c", 0.0649, 0.25, 0.1464], ["Br", "4c", 0.3382, 0.25, 0.8536], ["O", "4c", 0.0773, 0.25, 0.5831], ["O", "4c", 0.2418, 0.25, 0.1135], ["F", "8d", 0.0346, 0.5138, 0.2661], ["F", "8d", 0.1815, 0.0271, 0.9305]], "relaxed_in": "r²SCAN+rVV10", "starting_structure": "a measured one from the Crystallography Open Database"}, "ground_state": {"method": "r²SCAN+rVV10", "program": "our DFT code", "energy_above_hull_meV_per_atom": 89, "magnetic_order": "none"}, "notes_on_the_results": {"notes": ["The remaining notes are on the crystal's structure and ground state.", "The crystal lies 89 meV per atom above another structure of this formula, one from our own calculations in space group C2/m, made of separate BrF₄ and NO₂ groups."]}, "run_times": {"this_property": ["Our DFT code, r²SCAN+rVV10 single point with density of states (32 atoms, 75 k-points, 400-point k-mesh for the density of states): 49 s on 16 vCPUs (AMD EPYC)."]}}